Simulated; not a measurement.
{"title": "First ligand exchange, on α-cristobalite SiO₂(101) with 4.9 single silanols per nm²: Ni(iPr-amd)₂ binds at O–H and loses iPr-amd as HiPr-amd", "sort": "first ligand exchange", "process": "Steps of this sort occur in a precursor's half-cycle of atomic layer deposition. These molecules and this surface are one of many combinations that were calculated for comparison, and need not be a working process.", "equation": "O–H* + Ni(iPr-amd)₂ → O–Ni(iPr-amd)* + HiPr-amd", "notation": "A star marks what is bound to the surface. iPr-amd is N,N'-diisopropylacetamidinato.", "surface": "α-cristobalite SiO₂(101) with 4.9 single silanols per nm²", "molecules": ["Ni(iPr-amd)₂, bis(N,N'-diisopropylacetamidinato)nickel", "HiPr-amd, N,N'-diisopropylacetamidine"], "series": [{"series": "on several surfaces: Ni(iPr-amd)₂ binds at X–H and loses iPr-amd as HiPr-amd", "what_changes": "the surface", "here": "α-cristobalite SiO₂(101) with 4.9 single silanols per nm²"}, {"series": "on α-cristobalite SiO₂(101) with 4.9 single silanols per nm²: M(iPr-amd)₂ binds at O–H and loses iPr-amd as HiPr-amd", "what_changes": "the central atom M", "here": "Ni"}, {"series": "on α-cristobalite SiO₂(101) with 4.9 single silanols per nm²: NiL₂ binds at O–H and loses L as HL", "what_changes": "the ligand L", "here": "iPr-amd"}], "method": {"slab": "The slab was cut from the bulk crystal, with two sheets of tetrahedra. Its lowest layers are held at the bulk's places, and their cut bonds are capped with H. Its top was annealed with the learned potential PET-MAD-S 1.6, and r²SCAN+rVV10 then chose among several forms. The cell has r²SCAN+rVV10's own lattice constants. For this record DFT relaxed all but the 40 held atoms of the slab's 112 (Si₃₂H₁₆O₆₄), in a periodic cell of 12.86 by 12.86 Å at 99° (1.63 nm²) that is 27.5 Å high.", "dft": "Plane-wave PAW DFT in our DFT code, with a cutoff of 540 eV (around which the plane waves fade out), the Γ point alone, Gaussian smearing of 0.01 eV and a dipole correction. Each gas is one molecule in a box, at the same cutoff. Structures were converged on r²SCAN+rVV10's own forces, to 0.03 eV/Å unless a doubt says otherwise, by our optimiser, in which a learned potential only chooses the next point. Each energy is then a single point with a search for lower electronic states, magnetic ones included. The values in HSE06-D3(BJ), rev-vdW-DF2, RPBE and ωB97M-V are such single points on r²SCAN+rVV10's structures, and not those methods' own minima or saddles. RPBE has no dispersion term, so can put a state that dispersion binds, as it does a large adsorbed molecule, far too high.", "search": "Paths were searched with the potential PET-MAD (PET-MAD-S 1.6, learned from r²SCAN without spin), with D3(BJ) added. From 16 choices of reacting atoms it relaxed 202 poses with the bonds half made, tried to climb from 38 of them to saddles, and drove the bonds from 20 other starts, and found 37 paths, repeats included. The choices were of these sorts: at an OH bonded to one Si, with that group's own hydrogen; at an OH bonded to one Si, with the proton of a neighbour, an OH bonded to one Si; at an OH bonded to one Si, with that group's own hydrogen, from a start that also touches an OH bonded to one Si. A second learned potential made 189 further searches for saddles and relaxed 200 poses of the adsorbed gas. 2 of the lowest paths were then tried in DFT. The record gives one that runs downhill from the gas if there is one, and otherwise the lowest, preferring those without side reactions. Each saddle has a negative curvature in DFT, and was followed down on both sides. A lower path, or another reaction altogether, may exist. Any barrier between the gas and the path's start wasn't searched for in DFT.", "zero_point_terms": "They are harmonic, from the vibrations of 16 atoms at and around the reacting bonds, with all the others held. Each is for r²SCAN+rVV10's own states, and needn't suit a method whose value is between others. None is given for a value whose free molecule isn't wholly among those atoms.", "warnings": "The optimiser's points go through the program's interface for dynamics, which can warn of a trajectory's energy whenever the search jumps to an unrelated structure. A real change of electronic state at a given structure shows against its single point, and is then listed as a doubt."}, "known_errors": ["This sort of step missed our check against measurements. Against 4 measured apparent activation energies, of silanes with silica's OH and of water with Al–CH₃, with zero-point terms added, r²SCAN+rVV10 was off by 0.27 eV on average (31% of their mean size), and too low in 2. On the same structures the error was 0.26 eV (30%) in HSE06-D3(BJ), 0.28 eV (33%) in rev-vdW-DF2, 0.48 eV (56%) in RPBE. Of 5 differences over 0.3 eV between those cases, r²SCAN+rVV10 had the right sign in 3, and was off by 0.45 eV (55%) on average. One reference was measured in supercritical CO₂, and one is our slope through two measured rates. No barrier of a metal precursor, or on a nitride, was checked. As a rough test of energies, one molecule's ligand exchanges in r²SCAN+rVV10 released this share of a whole cycle's measured heat, which includes the film's condensation: 72% for Al₂O₃.", "In 97 random steps of this kind, searched with one potential, a second search with twice the tries found a path more than 0.1 eV lower, or one with no barrier, in 16, where barriers averaged 0.9 eV. Three slower ones hadn't ended, and neither search can find a mechanism that wasn't among its routes.", "On our structures, mostly of non-metals, VASP's single points repeated 133 of r²SCAN+rVV10's barriers to 0.008 eV on average (1% of their mean size), and 159 reaction energies to 0.012 eV (1%). A finer k-mesh moved such values by under 0.01 eV on average (under 1%), and by 0.17 eV at most.", "Energies are electronic ones, extrapolated to no smearing, with no zero-point, thermal or entropy terms and no spin–orbit coupling. They hold for this slab and coverage, and the slab's size wasn't varied for this case."], "doubts": ["Some of these results are doubtful; see the notes after them."], "reacting_bonds": {"site_and_mechanism": "at an OH bonded to one Si, with the proton of a neighbour, an OH bonded to one Si", "bonds_to_form": ["H101–N144", "Ni113–O105"], "bonds_to_break": ["O97–H101"], "pairs_that_the_search_drew_together": ["H109–O97"], "bonds_free_to_break_or_stay": ["Ni113–N144", "Ni113–N147", "O105–H109"]}, "outcome": "One saddle was found on the path. The path's largest rise is from the path's end to the products apart.", "values": [{"quantity": "barrier, for a part of the step", "definition": "The energy of the saddle less that of the path's start.", "eV": {"r²SCAN+rVV10": 0.55, "HSE06-D3(BJ)": 0.63, "rev-vdW-DF2": 0.48, "RPBE": 0.7, "ωB97M-V": 0.5}, "agreement": "The slab's 4 methods with dispersion span 0.15 eV, or 27% of r²SCAN+rVV10's value.", "zero_point_term_to_add_eV": {"r²SCAN+rVV10": -0.08}}, {"quantity": "saddle's energy from the gas, for a part of the step", "definition": "The energy of the saddle less that of the reactants apart. It's negative where the saddle lies below the gas's level.", "eV": {"r²SCAN+rVV10": -0.93, "HSE06-D3(BJ)": -0.75, "rev-vdW-DF2": -1.43, "RPBE": 0.92, "ωB97M-V": -0.92}, "agreement": "The slab's 4 methods with dispersion agree on the sign, and span 0.68 eV, or 73% of r²SCAN+rVV10's value. RPBE, without dispersion, has the opposite sign to r²SCAN+rVV10."}, {"quantity": "reverse barrier, for a part of the step", "definition": "The energy of the saddle less that of the path's end.", "eV": {"r²SCAN+rVV10": 0.76, "HSE06-D3(BJ)": 0.96, "rev-vdW-DF2": -0.08, "RPBE": 0.19, "ωB97M-V": 0.98}, "agreement": "The slab's 4 methods with dispersion disagree on the sign, and span 1.06 eV, or 139% of r²SCAN+rVV10's value.", "zero_point_term_to_add_eV": {"r²SCAN+rVV10": -0.11}}, {"quantity": "largest rise", "definition": "Each method's own largest rise from one state to a later one, between the reactants and the products, among the states that it calculated. In r²SCAN+rVV10 it's from the path's end to the products apart.", "eV": {"r²SCAN+rVV10": 1.28, "HSE06-D3(BJ)": 1.25, "rev-vdW-DF2": 1.43, "RPBE": 0.92, "ωB97M-V": 1.5}, "agreement": "The slab's 4 methods with dispersion span 0.25 eV, or 20% of r²SCAN+rVV10's value."}, {"quantity": "adsorption energy", "definition": "The energy of the path's start less that of the reactants apart. It's negative where the gas binds, before it reacts. Only places near the reacting sites were searched.", "eV": {"r²SCAN+rVV10": -1.48, "HSE06-D3(BJ)": -1.37, "rev-vdW-DF2": -1.91, "RPBE": 0.22, "ωB97M-V": -1.42}, "agreement": "The slab's 4 methods with dispersion agree on the sign, and span 0.54 eV, or 36% of r²SCAN+rVV10's value. RPBE, without dispersion, has the opposite sign to r²SCAN+rVV10."}, {"quantity": "reaction energy", "definition": "The energy of the products apart less that of the reactants apart. It's negative where the step releases energy. The surface after was relaxed from this path's end, and may not be in its lowest form.", "eV": {"r²SCAN+rVV10": -0.42, "HSE06-D3(BJ)": -0.46, "rev-vdW-DF2": -0.48, "RPBE": 0.02, "ωB97M-V": -0.41}, "agreement": "The slab's 4 methods with dispersion agree on the sign, and span 0.07 eV, or 17% of r²SCAN+rVV10's value."}, {"quantity": "reaction energy to the lowest product found", "definition": "The same equation's energy, to the lowest product of a separate search over sites and conformers, which a learned potential proposed and DFT relaxed. No path to that product was calculated. This case's series take this value. Its route or site, before it relaxed: at an OH bonded to one Si, with that group's own hydrogen, from a start that also touches an OH bonded to one Si. In it O98 is bonded to H102, Si74 and Ni113; O105 is bonded to Si81 and Ni113; Ni113 is bonded to O105, N147, N144 and O98. It's the lower of the two in r²SCAN+rVV10, but in RPBE the product of the plain reaction energy lies lower.", "eV": {"r²SCAN+rVV10": -0.64, "HSE06-D3(BJ)": -0.71, "rev-vdW-DF2": -0.47, "RPBE": 0.11, "ωB97M-V": -0.7}, "agreement": "The slab's 4 methods with dispersion agree on the sign, and span 0.24 eV, or 38% of r²SCAN+rVV10's value. RPBE, without dispersion, has the opposite sign to r²SCAN+rVV10."}, {"quantity": "reaction energy before anything leaves", "definition": "The energy of the path's end less that of the reactants apart.", "eV": {"r²SCAN+rVV10": -1.7, "HSE06-D3(BJ)": -1.7, "rev-vdW-DF2": -1.36, "RPBE": 0.73, "ωB97M-V": -1.91}, "agreement": "The slab's 4 methods with dispersion agree on the sign, and span 0.55 eV, or 32% of r²SCAN+rVV10's value. RPBE, without dispersion, has the opposite sign to r²SCAN+rVV10."}, {"quantity": "desorption energy of what leaves", "definition": "The energy of the products apart less that of the path's end. It includes the surface's relaxation afterwards, and no barrier to it was searched for.", "eV": {"r²SCAN+rVV10": 1.28, "HSE06-D3(BJ)": 1.25, "rev-vdW-DF2": 0.87, "RPBE": -0.71, "ωB97M-V": 1.5}, "agreement": "The slab's 4 methods with dispersion agree on the sign, and span 0.63 eV, or 49% of r²SCAN+rVV10's value. RPBE, without dispersion, has the opposite sign to r²SCAN+rVV10."}], "notes": ["Where two minima follow each other on the path, the saddle between them wasn't located. They can differ in conformation or in bonding.", "No rate is given, since the barrier or the vibrations that were calculated don't support one.", "HSE06-D3(BJ)'s values are less sure, since the program warned of the path's end (dispersion reference change)."], "states": {"about": "All of these are r²SCAN+rVV10's, unless a key names another method. An atom's number is its place in the cell, and a bonded neighbour is any atom within about 1.3 times the sum of the covalent radii, which at a saddle can be a mere contact. Energies count from the surface before the step, with any arriving gas far away. An imaginary wavenumber is from DFT's curvature along a direction that the optimiser's model gave, so its size is a lower limit. Stiff vibrations are the harmonic ones above 1300 cm⁻¹, of the atoms around the reacting bonds alone. Atoms' moments are Hirshfeld's. A slab's gap and edges are those of the whole thin slab at its k-points, surface states and underside included, so they aren't the material's own. Where a molecule has no bound empty level, its LUMO is a state of its box. The dipole is the whole cell's, and is positive where its positive end is on top.", "in_order": [{"state": "the surface before the step", "is": "a minimum", "lengths_Å": {"O97–H101": 0.97, "H109–O97": 2.55, "O105–H109": 0.96}, "stiff_vibrations_per_cm": [3722, 3802], "bonded_neighbours_Å": {"O97": "H101 0.97, Si73 1.63", "H101": "O97 0.97", "O105": "H109 0.96, Si81 1.63", "H109": "O105 0.96"}, "bader_charges_e": {"O97": -1.46, "H101": 0.62, "O105": -1.45, "H109": 0.62}, "gap_eV": {"r²SCAN+rVV10": 6.72, "HSE06-D3(BJ)": 7.77}, "band_edges_from_the_vacuum_eV": {"r²SCAN+rVV10": {"highest_filled": -8.31, "lowest_empty": -1.59}, "HSE06-D3(BJ)": {"highest_filled": -9.17, "lowest_empty": -1.4}}, "dipole_e_Å": -0.08}, {"state": "the arriving gas", "is": "a molecule of NiC₁₆H₃₄N₄", "lengths_Å": {"Ni113–N144": 1.97, "Ni113–N147": 2.01}, "stiff_vibrations_per_cm": [1322, 1331, 1462, 1533, 2939, 2955], "bonded_neighbours_Å": {"Ni113": "N144 1.97, N117 1.97, N120 2.01, N147 2.01", "N144": "C145 1.34, C142 1.45, Ni113 1.97", "N147": "C145 1.32, C148 1.44, Ni113 2.01"}, "bader_charges_e": {"Ni113": 1.12, "N144": -1.28, "N147": -1.3}, "moments_muB": {"molecule": 2.0, "Ni113": 1.64}, "homo_lumo_gap_eV": {"r²SCAN+rVV10": 1.86, "HSE06-D3(BJ)": 3.65}}, {"state": "the path's start", "is": "a minimum", "energy_eV": -1.48, "lengths_Å": {"H101–N144": 1.77, "Ni113–O105": 3.22, "O97–H101": 0.99, "H109–O97": 2.19, "Ni113–N144": 1.94, "Ni113–N147": 1.94, "O105–H109": 0.97}, "bonded_neighbours_Å": {"O97": "H101 0.99, Si73 1.61", "H101": "O97 0.99", "O105": "H109 0.97, Si81 1.61", "H109": "O105 0.97", "Ni113": "N144 1.94, N147 1.94, N120 1.94, N117 1.95", "N144": "C145 1.36, C142 1.47, Ni113 1.94", "N147": "C145 1.31, C148 1.46, Ni113 1.94"}, "bader_charges_e": {"O97": -1.51, "H101": 0.63, "O105": -1.47, "H109": 0.63, "Ni113": 0.94, "N144": -1.2, "N147": -1.27, "sum over the atoms from the gas": 0.15}, "gap_eV": {"r²SCAN+rVV10": 2.0, "HSE06-D3(BJ)": 4.27}, "dipole_e_Å": 0.68}, {"state": "intermediate 1", "is": "a minimum", "energy_eV": -1.1, "lengths_Å": {"H101–N144": 1.08, "Ni113–O105": 3.15, "O97–H101": 1.58, "H109–O97": 1.77, "Ni113–N144": 1.94, "Ni113–N147": 1.94, "O105–H109": 1.0}}, {"state": "the saddle", "is": "a saddle", "energy_eV": -0.93, "lengths_Å": {"H101–N144": 1.03, "Ni113–O105": 3.21, "O97–H101": 1.97, "H109–O97": 1.18, "Ni113–N144": 1.94, "Ni113–N147": 1.94, "O105–H109": 1.29}, "angles_deg": {"O97–H101–N144": 130, "Ni113–N144–H101": 109, "N144–Ni113–O105": 91, "N147–Ni113–O105": 77, "H109–O105–Ni113": 79}, "imaginary_wavenumber_per_cm": 664, "bonded_neighbours_Å": {"O97": "H109 1.18, Si73 1.60", "H101": "N144 1.03", "O105": "Si81 1.60", "H109": "O97 1.18", "Ni113": "N120 1.90, N117 1.92, N144 1.94, N147 1.94, C118 2.32", "N144": "H101 1.03, C145 1.45, C142 1.50, Ni113 1.94", "N147": "C145 1.28, C148 1.47, Ni113 1.94"}, "bader_charges_e": {"O97": -1.55, "H101": 0.46, "O105": -1.55, "H109": 0.65, "Ni113": 0.94, "N144": -1.08, "N147": -1.26}, "gap_eV": {"r²SCAN+rVV10": 1.87, "HSE06-D3(BJ)": 3.9}, "dipole_e_Å": 0.97}, {"state": "intermediate 2", "is": "a minimum", "energy_eV": -0.99, "lengths_Å": {"H101–N144": 1.02, "Ni113–O105": 3.11, "O97–H101": 2.16, "H109–O97": 1.02, "Ni113–N144": 1.93, "Ni113–N147": 1.95, "O105–H109": 1.69}}, {"state": "the path's end", "is": "a minimum", "energy_eV": -1.7, "lengths_Å": {"H101–N144": 1.03, "Ni113–O105": 1.95, "O97–H101": 1.95, "H109–O97": 0.99, "Ni113–N144": 2.13, "Ni113–N147": 2.19, "O105–H109": 1.82}, "bonded_neighbours_Å": {"O97": "H109 0.99, Si73 1.63", "H101": "N144 1.03", "O105": "Si81 1.58, Ni113 1.95", "H109": "O97 0.99", "Ni113": "O105 1.95, N117 2.00, N120 2.13, N144 2.13, N147 2.19", "N144": "H101 1.03, C145 1.44, C142 1.49, Ni113 2.13", "N147": "C145 1.27, C148 1.47, Ni113 2.19"}, "bader_charges_e": {"O97": -1.5, "H101": 0.45, "O105": -1.55, "H109": 0.65, "Ni113": 1.22, "N144": -1.12, "N147": -1.26}, "moments_muB": {"cell": 2.0, "Ni113": 1.67}, "gap_eV": {"r²SCAN+rVV10": 2.11, "HSE06-D3(BJ)": 3.78}, "dipole_e_Å": 1.1}, {"state": "the surface after the step", "is": "a minimum", "lengths_Å": {"Ni113–O105": 1.79, "H109–O97": 0.97, "O105–H109": 2.24}, "stiff_vibrations_per_cm": [3680], "bonded_neighbours_Å": {"O97": "H109 0.97, Si73 1.63", "O105": "Si81 1.60, Ni113 1.79", "H109": "O97 0.97", "Ni113": "O105 1.79, N120 1.89, N117 2.01"}, "bader_charges_e": {"O97": -1.47, "O105": -1.49, "H109": 0.62, "Ni113": 1.11}, "moments_muB": {"cell": 2.0, "Ni113": 1.57, "N117": 0.14, "O105": 0.11}, "gap_eV": {"r²SCAN+rVV10": 1.59, "HSE06-D3(BJ)": 3.27}, "band_edges_from_the_vacuum_eV": {"r²SCAN+rVV10": {"highest_filled": -5.35, "lowest_empty": -3.76}, "HSE06-D3(BJ)": {"highest_filled": -5.97, "lowest_empty": -2.69}}, "dipole_e_Å": 0.81}, {"state": "the leaving gas", "is": "a molecule of C₈H₁₈N₂", "lengths_Å": {"H101–N144": 1.01}, "stiff_vibrations_per_cm": [1349, 1367, 1512, 1671, 2942, 3055, 3608], "bonded_neighbours_Å": {"H101": "N144 1.01", "N144": "H101 1.01, C145 1.37, C142 1.46", "N147": "C145 1.28, C148 1.45"}, "bader_charges_e": {"H101": 0.38, "N144": -1.21, "N147": -1.26}, "homo_lumo_gap_eV": {"r²SCAN+rVV10": 4.92, "HSE06-D3(BJ)": 5.2}}]}, "structures": {"about": "Positions in Å of the reacting groups and the atoms that hold them, with the vacuum along +z. The slab is periodic in its plane, so two bonded atoms may be printed a cell apart. The minima and saddles are r²SCAN+rVV10's.", "the path's start": "Si73 4.87 7.48 12.35; Si81 5.07 12.18 12.76; O97 4.91 8.34 13.71; H101 4.38 8.10 14.52; O105 4.89 11.45 14.19; H109 4.92 10.48 14.20; Ni113 3.61 9.80 16.64; C114 4.34 13.78 16.41; C115 3.76 12.94 17.55; C116 4.77 12.72 18.66; N117 3.24 11.67 17.05; C118 1.97 11.50 16.80; C119 0.89 12.52 16.96; N120 1.76 10.26 16.28; C121 0.48 9.60 16.56; C122 0.49 8.94 17.94; C123 0.11 8.64 15.43; H124 5.16 13.25 15.92; H125 4.71 14.73 16.80; H126 3.58 13.98 15.66; H127 2.92 13.49 17.99; H128 5.03 13.67 19.13; H129 4.37 12.05 19.43; H130 5.69 12.28 18.28; H131 0.10 12.35 16.23; H132 0.44 12.47 17.96; H133 1.27 13.53 16.82; H134 -0.30 10.38 16.59; H135 -0.47 8.48 18.16; H136 1.27 8.18 18.00; H137 0.71 9.68 18.71; H138 -0.70 7.98 15.74; H139 -0.23 9.19 14.55; H140 0.96 8.03 15.13; C141 3.21 6.17 17.89; C142 3.03 6.74 16.48; C143 3.16 5.66 15.39; N144 3.86 7.92 16.21; C145 5.16 8.00 16.59; C146 6.13 6.86 16.64; N147 5.47 9.26 16.80; C148 6.84 9.65 17.11; C149 7.23 10.91 16.35; C150 7.04 9.76 18.62; H151 2.41 5.46 18.11; H152 4.16 5.66 18.01; H153 3.16 6.97 18.63; H154 2.01 7.10 16.42; H155 2.92 6.07 14.41; H156 4.15 5.22 15.34; H157 2.44 4.86 15.59; H158 6.85 6.99 15.83; H159 6.68 6.84 17.58; H160 5.63 5.91 16.49; H161 7.50 8.86 16.74; H162 8.24 11.23 16.65; H163 6.54 11.73 16.55; H164 7.23 10.73 15.28; H165 6.35 10.49 19.05; H166 6.85 8.80 19.10; H167 8.06 10.07 18.85", "the saddle": "Si73 4.80 7.65 12.35; Si81 4.94 12.04 12.72; O97 4.73 8.58 13.65; H101 3.58 8.08 15.17; O105 4.56 11.03 13.90; H109 4.67 9.76 13.73; Ni113 3.64 9.95 16.79; C114 4.30 13.57 16.13; C115 3.91 13.06 17.52; C116 5.09 13.11 18.49; N117 3.33 11.72 17.47; C118 2.04 11.58 17.20; C119 1.04 12.70 17.20; N120 1.78 10.30 16.92; C121 0.49 9.90 16.35; C122 -0.50 9.57 17.46; C123 0.60 8.75 15.37; H124 4.99 12.88 15.65; H125 4.76 14.56 16.19; H126 3.42 13.65 15.48; H127 3.14 13.72 17.93; H128 5.40 14.15 18.63; H129 4.81 12.69 19.45; H130 5.94 12.56 18.10; H131 0.05 12.36 16.91; H132 0.97 13.12 18.21; H133 1.34 13.50 16.54; H134 0.09 10.75 15.77; H135 -1.47 9.29 17.04; H136 -0.12 8.73 18.05; H137 -0.64 10.41 18.14; H138 0.65 7.78 15.87; H139 -0.28 8.73 14.73; H140 1.47 8.86 14.72; C141 3.77 6.68 18.21; C142 3.05 7.03 16.92; C143 2.77 5.83 16.03; N144 3.76 8.12 16.18; C145 5.20 8.19 16.29; C146 6.10 7.07 15.93; N147 5.49 9.37 16.68; C148 6.89 9.77 16.87; C149 7.21 10.98 16.01; C150 7.15 9.96 18.35; H151 3.13 6.03 18.81; H152 4.70 6.15 18.03; H153 3.98 7.58 18.80; H154 2.09 7.49 17.20; H155 2.29 6.13 15.10; H156 3.68 5.27 15.78; H157 2.10 5.14 16.55; H158 6.75 7.39 15.11; H159 6.74 6.78 16.77; H160 5.54 6.20 15.60; H161 7.52 8.95 16.50; H162 8.28 11.20 16.09; H163 6.66 11.86 16.34; H164 6.97 10.79 14.97; H165 6.44 10.67 18.78; H166 7.04 9.02 18.89; H167 8.16 10.34 18.51", "the path's end": "Si73 4.86 7.53 12.38; Si81 5.01 12.07 12.81; O97 4.94 8.32 13.80; H101 5.01 8.43 15.74; O105 4.85 11.11 14.06; H109 4.88 9.31 13.79; Ni113 4.68 11.08 16.00; C114 4.59 14.91 15.40; C115 4.32 14.24 16.75; C116 5.54 14.33 17.66; N117 3.95 12.85 16.57; C118 2.70 12.42 16.62; C119 1.55 13.29 17.04; N120 2.57 11.13 16.24; C121 1.36 10.38 16.56; C122 1.13 10.20 18.06; C123 1.38 9.02 15.86; H124 5.41 14.40 14.89; H125 4.86 15.96 15.53; H126 3.71 14.85 14.76; H127 3.50 14.78 17.24; H128 5.82 15.37 17.82; H129 5.35 13.86 18.62; H130 6.38 13.82 17.19; H131 0.59 12.81 16.87; H132 1.62 13.55 18.10; H133 1.56 14.23 16.47; H134 0.49 10.91 16.15; H135 0.22 9.62 18.25; H136 1.97 9.67 18.52; H137 1.03 11.16 18.57; H138 2.10 8.34 16.32; H139 0.40 8.55 15.91; H140 1.65 9.12 14.81; C141 4.86 9.48 18.94; C142 4.53 8.57 17.77; C143 4.78 7.09 18.06; N144 5.18 9.07 16.52; C145 6.58 9.38 16.60; C146 7.56 8.32 16.95; N147 6.80 10.61 16.35; C148 8.15 11.17 16.33; C149 8.23 12.27 15.29; C150 8.50 11.65 17.74; H151 4.28 9.18 19.81; H152 5.92 9.43 19.21; H153 4.62 10.52 18.70; H154 3.47 8.68 17.56; H155 4.61 6.48 17.17; H156 5.79 6.89 18.42; H157 4.08 6.76 18.83; H158 8.58 8.58 16.66; H159 7.55 8.16 18.04; H160 7.29 7.38 16.48; H161 8.86 10.38 16.04; H162 9.23 12.69 15.27; H163 7.52 13.07 15.51; H164 7.99 11.88 14.31; H165 7.80 12.41 18.07; H166 8.48 10.82 18.45; H167 9.50 12.08 17.75"}, "notes_on_the_results": {"doubts": ["O97–H101 parted between the path's start and intermediate 1, where no saddle was located, so the saddles given are those of other parts of the step.", "The program warned of the lowest product in HSE06-D3(BJ) (dispersion reference change).", "A lower electronic state turned up at the path's end, and was relaxed there. The path itself was followed in a higher one.", "The total spin changes between the reactants apart and the path's start. The crossing between the spin states wasn't calculated, and may lie higher or slow the step.", "The total spin changes between intermediate 2 and the path's end. The crossing between the spin states wasn't calculated, and may lie higher or slow the step."]}, "run_times": ["search for the step's paths with the learned potential PET-MAD and D3(BJ) (167 atoms): 18,901 s on 16 vCPUs (AMD EPYC).", "first guesses at the step's saddles with the learned potential PET-MAD and D3(BJ) (167 atoms): 682 s on 16 vCPUs (Intel Xeon).", "searches for saddles and their ends with a learned potential, and not DFT, 3 runs (167 atoms): 30 to 333 s each on one shared H100.", "turning groups about their bonds, with no energies: 4 s on 4 vCPUs (AMD EPYC).", "relaxations with a learned potential, and not DFT, 2 runs (139 to 167 atoms): 24 to 39 s each on one shared H100.", "checks of the proposed structures with the learned potential PET-MAD and D3(BJ), 2 runs (167 atoms): 421 to 1,381 s each on 8 vCPUs (AMD EPYC, Intel Xeon).", "r²SCAN+rVV10 relaxation in our DFT code, with the learned potential PET-MAD choosing the steps, 14 runs (112 to 167 atoms): 40 to 1,266 s each on 16 vCPUs (AMD EPYC, Intel Xeon).", "r²SCAN+rVV10 single point in our DFT code, with a search for lower electronic states, 16 runs (112 to 167 atoms): 43 to 1,038 s each on 16 vCPUs (AMD EPYC, Intel Xeon).", "r²SCAN+rVV10 relaxation of a molecule in our DFT code, with the learned potential PET-MAD choosing the steps (55 atoms): 195 s on 16 vCPUs (AMD EPYC).", "r²SCAN+rVV10 single point of a molecule in our DFT code, with a search for lower electronic states (55 atoms): 67 s on 16 vCPUs (AMD EPYC).", "r²SCAN+rVV10 search for saddles and their ends in our DFT code, with the learned potential PET-MAD choosing the steps (167 atoms): 17,832 s on 16 vCPUs (Intel Xeon).", "search for the lowest product with the learned potential PET-MAD and D3(BJ) (167 atoms): 1,120 s on 16 vCPUs (AMD EPYC).", "r²SCAN+rVV10 relaxation of a molecule in our DFT code, with the learned potential PET-MAD choosing the steps, 2 runs (28 atoms): 59 to 170 s each on 8 vCPUs (AMD EPYC, Intel Xeon).", "r²SCAN+rVV10 single point of a molecule in our DFT code, with a search for lower electronic states, 2 runs (28 atoms): 93 to 110 s each on 8 vCPUs (AMD EPYC 9755, Intel Xeon).", "rev-vdW-DF2 single point in our DFT code, with a search for lower electronic states, 2 runs (112 to 139 atoms): 34 to 86 s each on 16 vCPUs (AMD EPYC).", "RPBE single point in our DFT code, with a search for lower electronic states, 2 runs (112 to 139 atoms): 29 to 54 s each on 16 vCPUs (AMD EPYC).", "HSE06-D3(BJ) single point in our DFT code, with a search for lower electronic states (139 atoms): 22 s on one H100.", "ωB97M-V single point in our DFT code, with a search for lower electronic states (139 atoms): 58 s on one H100.", "rev-vdW-DF2 single point of a molecule in our DFT code, with a search for lower electronic states (55 atoms): 66 s on 16 vCPUs (Intel Xeon).", "RPBE single point of a molecule in our DFT code, with a search for lower electronic states (55 atoms): 56 s on 16 vCPUs (AMD EPYC).", "HSE06-D3(BJ) single point of a molecule in our DFT code, with a search for lower electronic states, 2 runs (28 to 55 atoms): 13 to 15 s each on one H100.", "ωB97M-V single point of a molecule in our DFT code, with a search for lower electronic states, 2 runs (28 to 55 atoms): 16 to 37 s each on one H100.", "rev-vdW-DF2 single point of a molecule in our DFT code, with a search for lower electronic states (28 atoms): 85 s on 8 vCPUs (AMD EPYC 9755).", "RPBE single point of a molecule in our DFT code, with a search for lower electronic states (28 atoms): 23 s on 8 vCPUs (AMD EPYC 9755).", "HSE06-D3(BJ) single point in our DFT code, with a search for lower electronic states (112 atoms): 18 s on one H200.", "ωB97M-V single point in our DFT code, with a search for lower electronic states (112 atoms): 29 s on one H200.", "rev-vdW-DF2 single points on 4 structures in our DFT code, with a search for lower electronic states (167 atoms): 638 s on 16 vCPUs (AMD EPYC 9755).", "RPBE single points on 4 structures in our DFT code, with a search for lower electronic states (167 atoms): 267 s on 16 vCPUs (AMD EPYC).", "HSE06-D3(BJ) single points on 4 structures in our DFT code, with a search for lower electronic states (167 atoms): 120 s on one H100.", "ωB97M-V single points on 4 structures in our DFT code, with a search for lower electronic states (167 atoms): 478 s on one H100.", "r²SCAN+rVV10 force constants by finite differences in our DFT code, 6 runs (55 to 167 atoms): 359 to 2,601 s each on 16 vCPUs (AMD EPYC, Intel Xeon).", "r²SCAN+rVV10 force constants by finite differences in our DFT code (28 atoms): 610 s on 8 vCPUs (AMD EPYC 9755)."]}